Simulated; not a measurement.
{"formula": "BaRe2O8·H2O", "space_group": "P-1", "property": "surface energy and band edges", "of": {"face": "(0 0 1)", "terminations": ["half a plane of H, with half a plane of O at 0.57 Å, half a plane of H at 1.08 Å and 2 O at 1.48 Å beneath it as cut", "half a plane of H, with half a plane of O at 0.45 Å, half a plane of H at 0.98 Å and O at 1.13 Å beneath it as cut"]}, "method": {"name": "r²SCAN on a slab, with HSE06 for the band edges that are marked so", "program": "dft", "known_error": "In our tests on ten faces, ionisation energies were on average 0.4 eV off in HSE06 and 0.8 in r²SCAN, and up to 1.1 and 1.7 too low (MgO), and seven faces' affinities 0.3 and 0.4 eV off on average, and up to 0.9 and 1.2; the surface energy is untested."}, "notes": ["The cut isn't flat, but goes round some atoms.", "The cut breaks 7.3 Ba–O (2.83 to 3.11 Å) bonds per nm², besides 3.7 H···O (1.82 to 2.00 Å) hydrogen bonds, for the two new faces together.", "The slab's two sides differ, so its energy and stress are their means, and any pair of numbers is in the order of the terminations.", "The slab is bare and stoichiometric. A learned potential (PET-OMat) chose its cut and starting positions, from which r²SCAN relaxed it, with its middle held. A reconstruction may have been missed.", "The values leave out spin–orbit coupling.", "The remaining notes are on the crystal's structure and ground state.", "The gap in r²SCAN is typically 20 to 30% too narrow, by our tests."], "caution": "Some of these results are doubtful; see the notes after them.", "values": {"mean_surface_energy_J_per_m2": 0.21, "ionisation_energy_eV": [7.84, 7.92], "electron_affinity_eV": [3.31, 3.39], "ionisation_energy_hse06_eV": [8.6, 8.68], "electron_affinity_hse06_eV": [2.99, 3.07], "mean_tensile_surface_stress_averaged_over_directions_N_per_m": 0.2, "outer_atoms_move_out_from_slab_middle_A": [{"H": -1.08}, {"H": -0.98}]}, "structure": {"cell": {"a": 7.324, "b": 7.461, "c": 15.476, "alpha": 90.22, "beta": 95.51, "gamma": 91.1}, "sites": [["Ba", "2i", 0.2234, 0.3026, 0.3633], ["Ba", "2i", 0.2273, 0.6716, 0.8625], ["Re", "2i", 0.2322, 0.7925, 0.4945], ["Re", "2i", 0.2372, 0.1924, 0.9863], ["Re", "2i", 0.273, 0.6329, 0.1457], ["Re", "2i", 0.3179, 0.3465, 0.6499], ["O", "2i", 0.0116, 0.915, 0.7549], ["O", "2i", 0.0795, 0.861, 0.5659], ["O", "2i", 0.0802, 0.162, 0.0617], ["O", "2i", 0.1255, 0.6296, 0.4269], ["O", "2i", 0.1413, 0.3212, 0.9014], ["O", "2i", 0.1518, 0.4743, 0.201], ["O", "2i", 0.1973, 0.5161, 0.6948], ["O", "2i", 0.2059, 0.6144, 0.0364], ["O", "2i", 0.248, 0.3231, 0.5413], ["O", "2i", 0.2392, 0.8498, 0.1803], ["O", "2i", 0.2796, 0.1427, 0.6994], ["O", "2i", 0.2986, -0.0107, 0.9453], ["O", "2i", 0.3013, 0.9706, 0.4335], ["O", "2i", 0.42, 0.7036, 0.5547], ["O", "2i", 0.4309, 0.2966, 0.0373], ["O", "2i", 0.4492, 0.6058, 0.3396], ["O", "2i", 0.4954, 0.4085, 0.8389], ["O", "2i", 0.4842, 0.1434, 0.2437], ["H", "2i", 0.0589, 0.0067, 0.2108], ["H", "2i", 0.0909, 0.9967, 0.7255], ["H", "2i", 0.4043, 0.0629, 0.207], ["H", "2i", 0.4375, 0.9409, 0.723]], "relaxed_in": "r²SCAN", "starting_structure": "a measured one from the Crystallography Open Database", "slab": {"atoms": 112, "thickness_A": 30.8, "surface_cell": {"a": 7.32, "b": 7.46, "gamma": 91.1}}}, "ground_state": {"method": "r²SCAN", "program": "dft", "energy_above_hull_meV_per_atom": 0, "magnetic_order": "none"}, "notes_on_the_results": {"notes": ["Relaxing moves H atoms by up to 2.2 Å, so the values are of a face that has rearranged, and may no longer end as it was cut.", "Another cut of this face gives 0.22 J/m², as the mean of its two sides."]}, "run_times": {"this_property": ["The learned potential PET-OMat, first guess at the structure, which DFT may not use (56 atoms): 22 s on 4 vCPUs (AMD EPYC).", "The learned potential PET-OMat, screening and relaxations of candidate slabs, 4 runs: from 6.5 min (at most 128 atoms, 1 face) to 25 min (at most 128 atoms, 11 faces) on 16 vCPUs (AMD EPYC), summing to 47 min.", "r²SCAN relaxation in a fixed cell, 7 runs (cell with vacuum): from 83 s (56 atoms, 9 k-points, 10 steps) to 5.6 min (112 atoms, 6 k-points, 9 steps) on 16 vCPUs (Intel Xeon), summing to 23 min.", "r²SCAN single point, 15 runs: from 16 s (56 atoms, 4 k-points, cell with vacuum) to 2.2 min (168 atoms, 6 k-points, cell with vacuum) on 16 vCPUs (Intel Xeon), summing to 15 min.", "r²SCAN single point with band energies, 5 runs: from 12 s (56 atoms, 9 k-points, bands at 1 k-point) to 4.0 min (112 atoms, 9 k-points, bands at 20 k-points, cell with vacuum) on 16 vCPUs, summing to 10 min.", "HSE06 single point with band energies (56 atoms, 9 k-points, bands at 4 k-points): 66 s on 32 vCPUs (Intel Xeon).", "HSE06 single point, 3 runs (cell with vacuum): from 76 s (56 atoms, 4 k-points) to 3.2 min (112 atoms, 2 k-points) on 16 vCPUs (Intel Xeon), summing to 6.1 min.", "Together these used 27 vCPU-hours.", "These runs were for 4 cuts of its faces together."]}}